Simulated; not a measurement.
{"formula": "TiSn6F16", "space_group": "C2/c", "property": "electric field gradients and quadrupole couplings", "method": {"name": "r²SCAN+rVV10", "program": "dft", "known_error": "In our tests on 74 crystals, 83 quadrupole couplings of various elements lay typically 10% from the measured ones, and within 25% four times in five, though small ones can be far off."}, "notes": ["The gradients are for atoms at rest. Vzz is the tensor's principal value of largest size. A coupling is the size of eQVzz/h, for the isotope's tabulated quadrupole moment Q (Stone, IAEA, INDC(NDS)-0833, 2021). A site's number counts its element's sites in the structure's order.", "Spin–orbit coupling is left out, which can move the gradients at and beside Sn. In our tests it moved some heavy elements' by next to nothing, and Bi's in Bi₂Se₃ by over half.", "The remaining notes are on the crystal's structure and ground state.", "The gap of a halide in r²SCAN+rVV10 is typically 25 to 35% too narrow, by our tests."], "values": {"sites": {"Ti": {"Vzz_1e21_V_per_m2": 0.81, "asymmetry": 0.12, "Vzz_axis": "at 81° to its shortest bond (to F)", "isotope": "49Ti", "quadrupole_coupling_size_MHz": 4.85, "highest_NQR_line_MHz": 1.04}, "Sn1": {"Vzz_1e21_V_per_m2": -22.5, "asymmetry": 0.33}, "Sn2": {"Vzz_1e21_V_per_m2": -23.0, "asymmetry": 0.38}, "Sn3": {"Vzz_1e21_V_per_m2": -15.7, "asymmetry": 0.36}, "F1": {"Vzz_1e21_V_per_m2": 5.12, "asymmetry": 0.34}, "F2": {"Vzz_1e21_V_per_m2": 4.58, "asymmetry": 0.37}, "F3": {"Vzz_1e21_V_per_m2": 4.26, "asymmetry": 0.21}, "F4": {"Vzz_1e21_V_per_m2": 8.22, "asymmetry": 0.27}, "F5": {"Vzz_1e21_V_per_m2": 8.78, "asymmetry": 0.55}, "F6": {"Vzz_1e21_V_per_m2": 7.61, "asymmetry": 0.77}, "F7": {"Vzz_1e21_V_per_m2": 9.62, "asymmetry": 0.11}, "F8": {"Vzz_1e21_V_per_m2": 8.11, "asymmetry": 0.52}}}, "structure": {"cell": {"a": 17.811, "b": 7.586, "c": 10.885, "beta": 90.97}, "sites": [["Ti", "4e", 0, 0.1709, 0.25], ["Sn", "8f", 0.0702, 0.331, 0.8929], ["Sn", "8f", 0.1437, 0.1048, 0.5295], ["Sn", "8f", 0.2073, 0.4103, 0.179], ["F", "8f", 0.0419, 0.1671, 0.093], ["F", "8f", 0.068, 0.346, 0.3008], ["F", "8f", 0.069, 0.0023, 0.797], ["F", "8f", 0.1307, 0.4947, 0.0116], ["F", "8f", 0.1504, 0.3594, 0.7504], ["F", "8f", 0.1607, 0.1593, 0.9541], ["F", "8f", 0.2202, 0.0068, 0.6575], ["F", "8f", 0.235, 0.1319, 0.4053]], "relaxed_in": "r²SCAN+rVV10", "starting_structure": "a calculated one from the Materials Project"}, "ground_state": {"method": "r²SCAN+rVV10", "program": "dft", "energy_above_hull_meV_per_atom": 0, "magnetic_order": "none"}, "run_times": {"this_property": ["r²SCAN+rVV10 single point with electric field gradients (46 atoms, 64 k-points): 30 s on 16 vCPUs (AMD EPYC)."]}}